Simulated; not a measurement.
{"formula": "Cs3NaBe2Cl8", "space_group": "P-3m1", "property": "refractive index and optical absorption", "method": {"name": "r²SCAN+rVV10 by independent particles, moved to HSE06's gap, without excitons, local fields, phonons or spin–orbit coupling", "program": "dft", "known_error": "In our tests on 54 crystals with direct gaps over 1.2 eV, it missed the refractive index measured below the gap by 3% on average, while Abbe numbers were about a quarter too high, and absorption near the edge was often only half the measured."}, "notes": ["The onsets rest on HSE06's gap, which is too narrow in such halides, and leave out excitons, which lower a real edge and so take back part of that error. In our tests on five, that gap lay from 1.5 eV under the measured edge of absorption to 0.3 above it.", "The remaining notes are on the crystal's structure and ground state.", "The gap of a halide in r²SCAN+rVV10 is typically 25 to 35% too narrow, by our tests."], "structure": {"cell": {"a": 7.037, "c": 9.193}, "sites": [["Cs", "1a", 0, 0, 0], ["Cs", "2d", "1/3", "2/3", 0.347], ["Na", "1b", 0, 0, 0.5], ["Be", "2d", "1/3", "2/3", 0.7677], ["Cl", "2d", "1/3", "2/3", 0.9818], ["Cl", "6i", 0.1767, 0.8233, 0.6851]], "relaxed_in": "r²SCAN+rVV10", "starting_structure": "a calculated one, made by putting other elements into a structure from the Materials Project or the Crystallography Open Database and relaxing it with the learned potential PET-OMat"}, "values": {"refractive_index_at_long_wavelengths": 1.64, "electronic_permittivity": 2.69, "refractive_index_at_589_nm": 1.66, "refractive_index_at_589_nm_by_polarisation": {"across c": 1.66, "along c": 1.67}, "birefringence_at_long_wavelengths": 0.009, "birefringence_at_589_nm": 0.009, "abbe_number": 54, "onset_of_direct_absorption_at_1_per_μm_eV": 7.08, "onset_above_band_gap_eV": 0.2, "onset_of_direct_absorption_at_10_per_μm_eV": 7.84, "direct_absorption_at_589_nm_per_μm": 0, "efficiency_of_an_ideal_solar_cell_0.5_μm_thick_by_direct_absorption_percent": 0.0}, "ground_state": {"method": "r²SCAN+rVV10", "program": "dft", "energy_above_hull_meV_per_atom": 11, "magnetic_order": "none"}, "notes_on_the_results": {"notes": ["Every transition is moved up by 0.72 eV, which makes the least direct gap 6.97 eV, as in HSE06. The band gap in HSE06 is 6.88 eV, and without phonons nothing is absorbed between the two.", "The transition across r²SCAN+rVV10's least direct gap, at Γ, is allowed: its Kane energy 2|p|²/m is 1.84 eV, as a mean over polarisations (2.8 across c and 0.00 along c). That is summed over the 2 transitions within about 0.03 eV of the lowest.", "Some polarisation reaches 1 per μm at 7.02 eV, and at 7.51 eV all of them do, a spread of 0.49 eV. By axis, it is first reached at 7.02 eV across c and 7.51 eV along c.", "Up to 14 eV, the mean ε₂, smoothed by 0.1 eV, has peaks of 3.6 at 9.3 eV and 4.2 at 11.6 eV."]}, "run_times": {"this_property": ["HSE06 single point with band energies (14 atoms, 18 k-points, bands at 2 k-points): 17 s on 16 vCPUs (Intel Xeon).", "r²SCAN+rVV10 single point with independent-particle optics (14 atoms, 48 k-points, 124 bands, k·p interpolation between the k-points): 29 s on 4 vCPUs (AMD EPYC).", "r²SCAN+rVV10 single point with independent-particle optics (14 atoms, 48 k-points, 1 k-point for the optics, 44 empty bands): 17 s on 4 vCPUs (AMD EPYC).", "Together these used 7.6 vCPU-minutes."]}}